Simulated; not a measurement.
{"formula": "Ca3Cu2Zn2Sb4", "space_group": "P-3m1", "property": "band gap", "method": {"name": "HSE06, without phonons or spin–orbit coupling, but for the values that name the coupling", "program": "dft", "known_error": "In our tests on 80 compounds of Cu or Ag, HSE06 missed the measured gap by 0.35 eV on average, and was usually too narrow."}, "notes": ["The change that spin–orbit coupling makes to the gap is from HSE06 made self-consistent with it."], "caution": "Some of these results are doubtful; see the notes after them.", "values": {"band_gap_eV": 0.19, "gap_type": "direct", "valence_top_at": "Γ", "conduction_bottom_at": "Γ", "least_direct_gap_eV": 0.19, "band_gap_with_spin_orbit_eV": 0.0}, "structure": {"cell": {"a": 4.439, "c": 15.671}, "sites": [["Ca", "1a", 0, 0, 0], ["Ca", "2c", 0, 0, 0.2624], ["Cu", "2d", "1/3", "2/3", 0.1343], ["Zn", "2d", "1/3", "2/3", 0.5634], ["Sb", "2d", "1/3", "2/3", 0.3856], ["Sb", "2d", "1/3", "2/3", 0.869]], "relaxed_in": "r²SCAN", "starting_structure": "a calculated one from the Open Quantum Materials Database"}, "ground_state": {"method": "r²SCAN", "program": "dft", "energy_above_hull_meV_per_atom": 0, "band_gap_eV": 0.0, "band_gap_with_spin_orbit_eV": 0.0, "magnetic_order": "none"}, "notes_on_the_results": {"notes": ["The conduction bands are as low at A, to within 0.01 eV.", "With the coupling, any gap is under 0.05 eV.", "The remaining notes are on the crystal's structure and ground state.", "The ground state's bands, in r²SCAN, touch or overlap only slightly, and that functional can close a real gap."]}, "run_times": {"this_property": ["HSE06 single point with band energies, 6 runs (11 atoms): from 30 s (50 k-points, bands at 4 k-points) to 45 s (72 k-points, bands at 2 k-points) on 16 vCPUs (AMD EPYC), summing to 3.8 min.", "HSE06+SOC single point with band energies (11 atoms, 50 k-points, bands at 2 k-points): 3.3 min on 32 vCPUs (AMD EPYC).", "Together these used 2.8 vCPU-hours."]}}